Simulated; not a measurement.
{"formula": "C12H8Cl2N4Ni", "space_group": "P2_1/c", "property": "Bader charges", "method": {"name": "r²SCAN+rVV10, with Bader's analysis of the density", "program": "our DFT code", "known_error": "In our tests on over 100 crystals, our DFT code's and VASP's mean charges of an element differed by 0.01 e in the median, and by about 0.3 e at most, in perchlorates, where our DFT code's match a calculation with all the electrons."}, "notes": ["Sites are numbered by element in the order of the structure's list, and are given only where an element's atoms differ by 0.05 e or more.", "A Bader charge is not an oxidation state: in a salt it's usually smaller, and in an alloy it also counts how the atoms share the space.", "Our own script averages the atoms' charges, and gives any maximum of the density on a bond between two like atoms of a non-metal or metalloid to those atoms.", "The remaining notes are on the crystal's structure and ground state.", "Without a U, the gap in r²SCAN+rVV10 of a compound with moments on an open d shell can be several times too narrow.", "r²SCAN+rVV10 can choose the wrong magnetic order, or give one to a crystal that really has none."], "caution": "The crystal's structure or ground state is in some doubt; see the notes after the results.", "values": {"mean_charges_e": {"Ni": 1.17, "C": 0.36, "N": -1.28, "H": 0.12, "Cl": -0.65}, "charges_of_unlike_sites_e": {"C1": 0.55, "C2": 0.01, "C3": 0.54, "C4": 0.07, "C5": 0.02, "C6": 0.95, "N1": -1.31, "N2": -1.25, "H1": 0.12, "H2": 0.11, "H3": 0.1, "H4": 0.15}, "mean_basin_volumes_Å3": {"Ni": 9.8, "C": 10.1, "N": 17.9, "H": 5.7, "Cl": 26.6}}, "structure": {"cell": {"a": 3.549, "b": 6.923, "c": 25.778, "beta": 90.75}, "sites": [["Ni", "2a", 0, 0, 0], ["C", "4e", -0.0458, 0.1514, 0.5681], ["C", "4e", 0.0024, 0.0349, 0.6112], ["C", "4e", 0.1214, 0.0771, 0.1142], ["C", "4e", 0.1273, 0.119, 0.6575], ["C", "4e", 0.1838, 0.1816, 0.1593], ["C", "4e", 0.2045, -0.002, 0.7011], ["N", "4e", 0.0164, 0.1579, 0.069], ["N", "4e", 0.2734, 0.6083, 0.2344], ["H", "4e", 0.1383, 0.5904, 0.9685], ["H", "4e", -0.053, 0.6182, 0.108], ["H", "4e", 0.1665, 0.5773, 0.6135], ["H", "4e", 0.2777, 0.1114, 0.1946], ["Cl", "4e", 0.4858, 0.2042, 0.9669]], "relaxed_in": "r²SCAN+rVV10", "starting_structure": "a measured one from the Crystallography Open Database"}, "ground_state": {"method": "r²SCAN+rVV10", "program": "our DFT code", "energy_above_hull_meV_per_atom": 280, "magnetic_order": "ferromagnetic", "kind_of_order_is_decided_in_this_method": false}, "notes_on_the_results": {"notes": ["The basins leave out 5% of the cell, where the density is under 0.001 electrons per bohr³.", "The remaining notes are on the crystal's structure and ground state.", "Its volume ends 7% smaller than in the measured structure from which it began. The calculation leaves out thermal and zero-point expansion.", "The magnetic order is undecided, since the lowest states are too close to rank with confidence."]}, "run_times": {"this_property": ["Our DFT code, r²SCAN+rVV10 single point with Bader charges (54 atoms, 64 k-points, spin-polarised): 71 s on 16 vCPUs (AMD EPYC)."]}}